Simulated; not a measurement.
{"material": "amorphous Al₆₇La₂₂Hf₁₁ oxide", "family": "amorphous high-κ oxides", "design": {"base": "Al", "second": "La", "second_percent": 22, "third": "Hf", "third_percent": 11, "fourth": null, "fourth_percent": 0, "nitrogen": 0}, "nominal_atomic_percent": {"Al": 26.22, "Hf": 4.31, "La": 8.61, "O": 60.86}, "method": "One cell of this glass, which learned potentials quenched from the melt and DFT then relaxed. One cell's values scatter about the glass's. Springs kept the hot anions from pairing. So fast a quench leaves more disorder than a real glass has, and the composition may really crystallise or unmix. VASP then calculated the cells in r²SCAN+rVV10 at one k-point, without spin. A cell counts as relaxed if no force is over 0.15 eV/Å. A learned potential proposes how the ions follow a strain or a field, and directions in which it slides are pinned. That can leave one cell's modulus a fifth too high. The moduli are Voigt's averages, an upper bound. Neighbours are counted within 1.32 times the cation's usual distance to its three nearest anions, and their means are over the cations. The mean bond length averages each kind of bond's median. The formation energy is from the elements' crystals and molecules, whose runs had their own cutoff and k-meshes, with no correction. The electrons' responses are plain r²SCAN's. The spectrum is of independent electrons on a finer mesh, with the empty bands raised by HSE06's shift. Tauc's line is fitted where α is 30,000 to 200,000 per cm, and no gap is given where it ends well below the cells' lowest transitions. The index is at 633 nm, from ε∞ in a finite field, with that spectrum's dispersion.", "check_against_measurements": {"summary": "Against measurements on dense films and bulk glasses of oxides and oxynitrides, this method's mean error, and its root-mean-square error in a change, were: density 1% low and 5% (45 cases); Young's modulus 18% low and 21% (29 cases); index 1% high and 3% (34 cases); dielectric constant κ 3% low and 37% (76 cases); Tauc gap 13% low and 23% (31 cases, and 1 with no value). Over amorphous materials of all sorts, they were 1% high and 2% for 50 bond lengths, and 1% high and 13% for 53 coordination numbers. No formation energy or thermal conductivity was compared.", "properties": {"density": {"bar": "met", "least_change_taken_as_resolved": "12%"}, "Young's modulus": {"bar": "missed, with an error in a change of 21% (23% among films), against a bar of 11% and 64% for predicting no change", "least_change_taken_as_resolved": "26%"}, "refractive index": {"bar": "missed, with an error in a change of 4.1% among films, against a bar of 3.5% and 19% for predicting no change", "least_change_taken_as_resolved": "7%"}, "dielectric constant κ": {"bar": "missed, with an error in a change of 37% (45% among films), against a bar of 15% and 90% for predicting no change", "least_change_taken_as_resolved": "57%"}, "Tauc gap": {"bar": "missed, with an error in a change of 23%, against a bar of 9% and 39% for predicting no change", "least_change_taken_as_resolved": "26%"}, "mean bond length": {"bar": "missed, with an error in a change of 2.7% among films, against a bar of 2% and 22% for predicting no change", "least_change_taken_as_resolved": "4%"}, "mean coordination number": {"bar": "missed, with an error in a change of 13% (15% among films), against a bar of 10% and 69% for predicting no change", "least_change_taken_as_resolved": "17%"}}}, "atoms_in_the_cell": {"Al": 27, "Hf": 4, "La": 9, "O": 62}, "density_g_per_cm3": 4.887, "youngs_modulus_gpa": 141.962, "mean_coordination": 5.35, "mean_bond_length_angstrom": 2.065, "formation_energy_ev_per_atom": -3.438, "static_dielectric_constant": 13.639, "refractive_index": 1.833, "tauc_gap_ev": 6.098, "bulk_modulus_gpa": 122.965, "shear_modulus_gpa": 54.284, "electronic_dielectric_constant": 3.294, "hse06_gap_between_levels_at_gamma_ev": 5.448, "failures": [], "structure_from_the_learned_potential": {"cubic_cell_side_angstrom": 10.792, "positions_angstrom": {"Al": [[2.823, 8.771, 6.952], [1.235, 2.118, 5.267], [9.774, 0.131, 7.963], [6.631, 0.598, 3.396], [1.507, 6.776, 8.792], [3.667, 1.137, 3.384], [7.913, 8.613, 8.343], [6.669, 10.007, 5.865], [8.412, 7.129, 5.191], [4.582, 6.885, 8.71], [0.275, 5.214, 4.943], [9.69, 10.444, 4.965], [10.45, 8.091, 6.52], [2.143, 3.36, 2.438], [8.392, 2.804, 6.591], [1.393, 7.44, 0.99], [3.268, 5.159, 4.616], [2.034, 0.765, 8.616], [0.322, 3.674, 7.688], [10.408, 4.997, 1.864], [10.765, 9.166, 9.713], [1.403, 4.394, 10.263], [5.533, 7.238, 5.758], [3.887, 0.838, 6.485], [6.81, 8.406, 3.12], [9.69, 2.727, 10.676], [3.618, 2.098, 0.065]], "Hf": [[9.777, 8.535, 2.659], [8.377, 10.731, 0.532], [6.908, 3.134, 0.788], [3.373, 3.803, 7.862]], "La": [[4.808, 9.302, 0.815], [6.08, 3.97, 4.637], [2.776, 8.2, 3.952], [7.488, 5.453, 7.987], [6.426, 1.21, 8.536], [9.586, 2.231, 3.267], [1.213, 10.746, 1.377], [4.463, 5.642, 1.127], [7.76, 6.509, 0.797]], "O": [[9.635, 8.61, 4.699], [10.035, 9.459, 0.586], [10.374, 6.692, 1.407], [2.872, 10.487, 7.439], [9.418, 4.003, 7.373], [7.832, 0.057, 4.715], [2.906, 3.52, 10.122], [4.888, 7.386, 10.328], [3.754, 4.135, 5.951], [10.068, 9.896, 6.641], [2.848, 0.691, 10.192], [0.024, 3.49, 9.6], [1.103, 4.183, 1.272], [10.191, 1.381, 0.862], [6.767, 3.282, 7.158], [1.553, 2.269, 7.702], [4.145, 1.951, 7.875], [3.434, 4.305, 3.088], [1.512, 8.755, 10.575], [7.589, 1.304, 2.031], [1.589, 6.149, 10.445], [2.99, 7.531, 8.217], [5.474, 0.463, 6.02], [7.84, 7.343, 9.55], [4.577, 6.312, 4.559], [1.774, 5.983, 4.487], [10.127, 10.553, 3.163], [1.208, 2.379, 3.487], [7.964, 9.17, 1.861], [0.984, 8.533, 2.435], [0.462, 0.037, 8.982], [3.091, 2.017, 1.767], [6.923, 4.702, 10.361], [4.18, 8.554, 5.877], [2.903, 1.349, 5.094], [8.143, 1.974, 10.251], [5.331, 2.274, 10.769], [9.028, 9.813, 9.171], [8.679, 1.375, 7.553], [6.907, 9.818, 7.58], [1.409, 8.38, 6.019], [4.5, 5.133, 8.695], [1.532, 4.993, 8.227], [3.131, 10.373, 2.775], [10.081, 6.394, 5.707], [6.71, 8.41, 4.986], [5.808, 9.904, 2.977], [10.261, 4.614, 3.514], [8.592, 7.732, 6.975], [5.851, 7.436, 1.971], [9.143, 3.974, 1.087], [6.369, 4.396, 2.224], [10.509, 1.248, 5.329], [3.005, 7.198, 1.742], [5.303, 1.747, 3.557], [7.064, 5.937, 5.578], [5.781, 7.153, 7.508], [6.589, 10.399, 10.519], [8.115, 2.932, 4.864], [0.799, 3.766, 5.864], [0.163, 7.845, 8.411], [8.226, 7.147, 3.303]]}}, "structure_relaxed_by_dft": {"cubic_cell_side_angstrom": 10.778, "positions_angstrom": {"Al": [[2.827, 8.768, 6.941], [1.238, 2.113, 5.242], [9.761, 0.139, 7.957], [6.621, 0.598, 3.386], [1.506, 6.76, 8.766], [3.67, 1.133, 3.378], [7.891, 8.605, 8.341], [6.642, 9.993, 5.851], [8.401, 7.13, 5.185], [4.573, 6.87, 8.692], [0.27, 5.204, 4.947], [9.671, 10.434, 4.963], [10.435, 8.088, 6.504], [2.149, 3.356, 2.435], [8.378, 2.804, 6.568], [1.389, 7.436, 0.992], [3.255, 5.157, 4.622], [2.033, 0.754, 8.624], [0.329, 3.665, 7.676], [10.399, 4.988, 1.872], [10.754, 9.152, 9.709], [1.402, 4.397, 10.252], [5.535, 7.231, 5.746], [3.879, 0.847, 6.482], [6.792, 8.392, 3.104], [9.676, 2.716, 10.657], [3.618, 2.085, 0.071]], "Hf": [[9.755, 8.529, 2.652], [8.37, 10.708, 0.514], [6.901, 3.103, 0.792], [3.369, 3.792, 7.871]], "La": [[4.789, 9.282, 0.795], [6.056, 3.977, 4.605], [2.782, 8.19, 3.944], [7.481, 5.439, 7.981], [6.422, 1.21, 8.518], [9.571, 2.222, 3.256], [1.218, 10.729, 1.385], [4.419, 5.615, 1.074], [7.739, 6.466, 0.803]], "O": [[9.609, 8.608, 4.695], [10.011, 9.425, 0.587], [10.375, 6.68, 1.405], [2.87, 10.476, 7.439], [9.416, 3.997, 7.344], [7.812, 0.055, 4.706], [2.904, 3.514, 10.132], [4.886, 7.377, 10.307], [3.749, 4.138, 5.962], [10.061, 9.889, 6.638], [2.863, 0.664, 10.192], [0.015, 3.506, 9.589], [1.11, 4.184, 1.275], [10.171, 1.366, 0.856], [6.76, 3.287, 7.15], [1.565, 2.271, 7.734], [4.146, 1.943, 7.878], [3.437, 4.299, 3.094], [1.517, 8.764, 10.577], [7.573, 1.311, 2.023], [1.597, 6.152, 10.429], [2.987, 7.523, 8.2], [5.461, 0.474, 5.998], [7.841, 7.337, 9.551], [4.561, 6.313, 4.562], [1.762, 5.98, 4.476], [10.112, 10.542, 3.159], [1.209, 2.359, 3.465], [7.946, 9.18, 1.875], [0.983, 8.522, 2.435], [0.456, 0.038, 8.985], [3.101, 2.013, 1.772], [6.953, 4.661, 10.323], [4.195, 8.564, 5.874], [2.901, 1.349, 5.085], [8.133, 1.954, 10.232], [5.327, 2.256, 10.75], [9.005, 9.813, 9.166], [8.664, 1.376, 7.534], [6.887, 9.809, 7.57], [1.412, 8.375, 6.01], [4.49, 5.125, 8.727], [1.54, 4.986, 8.215], [3.131, 10.355, 2.771], [10.068, 6.395, 5.703], [6.707, 8.402, 4.969], [5.788, 9.889, 2.969], [10.249, 4.596, 3.519], [8.576, 7.737, 6.968], [5.838, 7.413, 1.964], [9.137, 3.949, 1.103], [6.335, 4.394, 2.191], [10.492, 1.253, 5.318], [3.0, 7.184, 1.739], [5.302, 1.756, 3.536], [7.047, 5.94, 5.563], [5.777, 7.146, 7.499], [6.572, 10.373, 10.495], [8.083, 2.926, 4.84], [0.814, 3.755, 5.858], [0.158, 7.834, 8.41], [8.219, 7.141, 3.289]]}}, "run_times": ["melt and quench on the learned potential PET-MAD-S 1.6 (with VASP's single points, to correct its pressure), 6 runs (97 to 102 atoms): 4,336 to 7,341 s each on 4 vCPUs (AMD EPYC, Intel Xeon).", "r²SCAN+rVV10 relaxation in VASP, 6 runs (97 to 102 atoms): 245 to 1,896 s each on 16 vCPUs (AMD EPYC, Intel Xeon).", "r²SCAN response to a field in VASP, 4 runs (100 to 102 atoms): 1,303 to 4,346 s each on 16 vCPUs (AMD EPYC, Intel Xeon).", "r²SCAN+rVV10 force constants in VASP, 4 runs (100 to 102 atoms): 535 to 1,073 s each on 16 vCPUs (AMD EPYC, Intel Xeon).", "r²SCAN+rVV10 elastic constants in VASP, 6 runs (97 to 102 atoms): 782 to 1,223 s each on 16 vCPUs (AMD EPYC, Intel Xeon).", "HSE06 levels in VASP, 4 runs (100 to 102 atoms): 141 to 274 s each on 16 vCPUs (AMD EPYC, Intel Xeon).", "r²SCAN optical spectrum in VASP, 4 runs (100 to 102 atoms): 877 to 1,233 s each on 16 vCPUs (AMD EPYC, Intel Xeon)."]}